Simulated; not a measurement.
{"formula": "NiAl", "space_group": "Pm-3m", "property": "phonon-limited electrical resistivity", "method": {"name": "Harmonic phonons and their coupling to the electrons by linear response in r²SCAN, without spin–orbit coupling, and then the Boltzmann equation, whose result our own script scales to the converged plasma energy", "program": "dft", "known_error": "In our tests it gave 0.35 to 1.6 times the measured resistivities of 37 compounds, and typically 0.85 times."}, "notes": ["The mesh of phonons stands for a supercell 12 Å wide. The electrons' smearing of 0.4 eV, with which the phonons were calculated, can hide a weak charge-density wave. For the sums over the Fermi surface, the phonons and their coupling were interpolated onto a much denser mesh.", "The wire is a square one along an edge of the cubic cell, whose walls scatter every electron diffusely. Wires in other directions may differ: in our two tests on cubic metals, they gave up to 7% more in NiAl, and about twice as much in ReO₃.", "In our tests on 20 superconductors, λ in r²SCAN was typically 1.5 times the value inferred from experiment."], "caution": "The crystal's structure or ground state is in some doubt; see the notes after the results.", "values": {"resistivity_300K_microohm_cm": 5.5, "resistivity_rise_300K_percent_per_K": 0.37, "resistivity_77K_microohm_cm": 0.76, "resistivity_of_8nm_wire_along_best_of_three_axes_300K_microohm_cm": 15, "current_weighted_mean_free_path_300K_nm": 19, "drude_lifetime_300K_fs": 17, "electronic_thermal_conductivity_by_wiedemann_franz_300K_W_per_m_K": 130, "plasma_energy_eV": 7.3, "root_mean_square_fermi_speed_1e6_m_per_s": 0.78, "states_of_both_spins_at_fermi_level_per_eV_per_atom": 0.39, "electron_phonon_coupling_lambda": 0.27, "transport_electron_phonon_coupling": 0.32, "phonon_energy_below_which_half_of_the_transport_coupling_lies_meV": 19, "phonon_energy_below_which_half_of_the_resistivity_at_77K_lies_meV": 17}, "measured": ["The measured resistivity is 9.8 μΩ cm, near room temperature (quoted by Smith, thesis, 1995).", "A measured resistivity includes scattering by defects, and in a magnet by spins.", "Measured: resistivity 9.8 μΩ cm (CsCl structure, 298 K).", "Measured: resistivity 8.4 μΩ cm (β, 298 K)."], "structure": {"cell": {"a": 2.863}, "sites": [["Ni", "1a", 0, 0, 0], ["Al", "1b", 0.5, 0.5, 0.5]], "relaxed_in": "r²SCAN", "starting_structure": "a calculated one from the Materials Project"}, "ground_state": {"method": "r²SCAN", "program": "dft", "energy_above_hull_meV_per_atom": 0, "magnetic_order": "none"}, "notes_on_the_results": {"notes": ["In μΩ cm, the resistivity is 1207 times the transport coupling, λ_tr, over the square of the plasma energy in eV, times 0.94 for how fully 300 K excites the phonons, and times 0.81 for the rest: the current favours the states that scatter least, and the bands change within kT of the Fermi level. The rise with temperature and the value at 77 K are by Ziman's formula, which at 77 K lay 10 to 80% above the full Boltzmann equation in our tests.", "The mean free path isn't scaled to the converged plasma energy, and its convergence with the mesh for the Fermi surface wasn't checked. With an eighth of the points on the mesh for the Fermi surface, the resistivity comes out 3% higher, and the wire's differs by 2%. The full mesh's density of states is within 3% of the converged one. The phonons' own mesh wasn't refined. At q = (0.5, 0, 0) and q = (0.5, 0.5, 0) in the reciprocal axes of the cell that is given, where a distortion would double the primitive cell, the phonons are merely interpolated, so an instability there could be missed.", "The remaining notes are on the crystal's structure and ground state.", "The crystal's relaxation began in space group P4/mmm with 2 atoms in the primitive cell, and ended within 0.03 Å of the higher symmetry of space group Pm-3m.", "Learned potentials relaxed some other structures of this formula and put them higher, and DFT didn't calculate them, so one may still be lower."]}, "run_times": {"this_property": ["r²SCAN single point (2 atoms, 500 k-points): 3 s on 4 vCPUs (Intel Xeon Platinum 8488C).", "r²SCAN relaxation, 2 runs (2 atoms): 5 s (9,826 k-points, 2 steps) and 7 s (4,000 k-points, 4 steps) on 4 vCPUs (Intel Xeon).", "r²SCAN DFPT electron–phonon coupling with its ground state, Boltzmann resistivity and Eliashberg equations (2 atoms, 1,458 k-points, 54-point q-mesh, 27,648-point fine k- and q-mesh): 2.1 min on 16 vCPUs (AMD EPYC).", "Together these used 35 vCPU-minutes."]}}